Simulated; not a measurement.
{"formula": "CrPd6Pt2", "space_group": "P-1", "property": "electric field gradients and quadrupole couplings", "method": {"name": "r²SCAN", "program": "our DFT code", "known_error": "These runs use our DFT code's usual PAW data, as the ground state did."}, "notes": ["The gradients are for atoms at rest. Vzz is the tensor's principal value of largest size. A coupling is the size of eQVzz/h, for the isotope's tabulated quadrupole moment Q (Stone, IAEA, INDC(NDS)-0833, 2021). A site's number counts its element's sites in the structure's order.", "Spin–orbit coupling is left out, which can move the gradients at and beside Pt. In our tests it moved some heavy elements' by next to nothing, and Bi's in Bi₂Se₃ by over half.", "We haven't compared a gradient at Pt with measurement, so the known error doesn't cover it.", "The gradients are those of the magnetic state, whose order, uneven filling of the orbitals or slight distortion can give a site a gradient or an asymmetry that the structure's symmetry forbids. Where it makes a site's atoms differ, the largest is given. An NQR line leaves out the hyperfine field of that order, which would split it.", "The remaining notes are on the crystal's structure and ground state.", "r²SCAN puts the magnetic metals Cr, Fe and Co too low in energy beside many of their compounds, so one that has been made can seem unstable, most of all where that element is among its competing phases.", "r²SCAN can give a metal moments that are too large, or that the real one lacks, and can choose the wrong order."], "caution": "Some of these results are doubtful; see the notes after them.", "values": {"sites": {"Cr": {"Vzz_1e21_V_per_m2": -0.59, "asymmetry": 0.59, "isotope": "53Cr", "quadrupole_coupling_size_MHz": 2.15, "highest_NQR_line_MHz": 1.14}, "Pd1": {"Vzz_1e21_V_per_m2": 2.33, "asymmetry": 0.35, "isotope": "105Pd", "quadrupole_coupling_size_MHz": 37.1, "highest_NQR_line_MHz": 10.9}, "Pd2": {"Vzz_1e21_V_per_m2": 1.42, "asymmetry": 0.87, "isotope": "105Pd", "quadrupole_coupling_size_MHz": 22.7, "highest_NQR_line_MHz": 6.13}, "Pd3": {"Vzz_1e21_V_per_m2": -1.85, "asymmetry": 0.91, "isotope": "105Pd", "quadrupole_coupling_size_MHz": 29.6, "highest_NQR_line_MHz": 7.93}, "Pt": {"Vzz_1e21_V_per_m2": 3.14, "asymmetry": 0.93, "Vzz_axis": "at 73° to its shortest bond (to Pt)"}}}, "structure": {"cell": {"a": 4.773, "b": 4.761, "c": 6.204, "alpha": 75.05, "beta": 83.01, "gamma": 80.12}, "sites": [["Cr", "1a", 0, 0, 0], ["Pd", "2i", 0.1106, 0.5567, 0.7787], ["Pd", "2i", 0.2232, 0.1116, 0.5551], ["Pd", "2i", 0.33, 0.6681, 0.3287], ["Pt", "2i", 0.4456, 0.219, 0.1072]], "relaxed_in": "r²SCAN", "starting_structure": "a calculated one from the Alexandria database"}, "ground_state": {"method": "r²SCAN", "program": "our DFT code", "energy_above_hull_meV_per_atom": 21, "magnetic_order": "antiferromagnetic"}, "notes_on_the_results": {"notes": ["By Löwdin's projections in our DFT code, Pt's d orbitals hold 8.97 electrons, and dxy + dx²−y² − (dxz + dyz)/2 − dz² is −0.01, with z along the axis of Vzz. These counts move charge from anions to cations, so they compare only between sites with like neighbours, and to about 0.03 electron. A positive imbalance makes Vzz more positive, but uneven p orbitals, which aren't counted, often outweigh it.", "The gradient at Pd1, Pd2, Pd3 and Pt is what is left of large parts that cancel. In our repeats of gradients over 0.3 × 10²¹ V/m² that passed our other checks, our DFT code's and VASP's sizes differed by over a quarter at 3 of 36 sites of Pd.", "At Cr, Pd1, Pd2 and Pd3, a coarser mesh of k-points may change the gradient by up to a quarter, or by 0.04 × 10²¹ V/m² where it is small.", "Where the asymmetry is near 1, Vzz's sign and axis say little."]}, "run_times": {"this_property": ["Our DFT code, r²SCAN single point with electric field gradients (18 atoms, 720 k-points, spin-polarised): 88 s on 60 vCPUs (Intel Xeon).", "Our DFT code, r²SCAN single point with electric field gradients on a coarser k-mesh as a check (18 atoms, 336 k-points, spin-polarised): 4.6 min on 16 vCPUs (Intel Xeon).", "Our DFT code, r²SCAN single point (18 atoms, 384 k-points, spin-polarised): 4.6 min on 16 vCPUs (AMD EPYC).", "Together these used 3.9 vCPU-hours."]}}